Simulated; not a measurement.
{"formula": "Li4TiO4", "space_group": "Cmcm", "property": "Seebeck coefficient against doping and temperature", "of": {"carriers": "electrons"}, "method": {"name": "Boltzmann equation at a constant relaxation time, on r²SCAN's bands with spin–orbit coupling", "program": "The DFT code and BoltzTraP2 26.3.1", "known_error": "In our only tests with gaps over 1 eV in r²SCAN, on three oxides and TiCoSb, whose gaps reach 2.2 eV, it fell short of all 14 measured coefficients, typically by a third."}, "notes": ["BoltzTraP2 interpolated the bands from 148 k-points that symmetry leaves distinct, and misses further points near the edges by about 4 meV.", "Each mass is that of one parabolic band with as many electrons and the same conductivity or Seebeck coefficient.", "The values without an axis are for grains of all orientations side by side.", "While one sign of carrier conducts, the coefficient depends on how the relaxation time changes with energy, and not on its length. The second set of values has scattering in proportion to the density of states, which in doped crystals missed measurements by more, nearly always falling short, and sometimes had the wrong sign.", "Doping only moves the Fermi level in the static crystal's bands, which is crude at 10²¹ per cm³. Phonon drag and polarons are left out, and whether the crystal can be so doped or so heated isn't calculated.", "The remaining notes are on the crystal's structure and ground state.", "In a wide-gap oxide of Ti, V, Nb, Ta, Mo or W, the gap in r²SCAN is typically 0 to 15% below the measured edge of absorption, by our tests."], "caution": "Some of these results are doubtful; see the notes after them.", "structure": {"cell": {"a": 7.884, "b": 7.357, "c": 6.12}, "sites": [["Li", "8e", 0.1593, 0, 0], ["Li", "8g", 0.1456, 0.2682, 0.25], ["Ti", "4c", 0, 0.6589, 0.25], ["O", "8f", 0, 0.2031, 0.5016], ["O", "8g", 0.1982, 0.5308, 0.25]], "relaxed_in": "r²SCAN", "starting_structure": "a calculated one from the Materials Project"}, "values": {"net_doping_per_cm3": [1e+18, 1e+19, 1e+20, 1e+21], "seebeck_coefficient_microvolt_per_K": {"300 K": [-759, -561, -363, -167], "600 K": [-808, -610, -411, -211], "900 K": [-830, -632, -434, -233]}, "seebeck_coefficient_with_scattering_by_density_of_states_microvolt_per_K": {"300 K": [-730, -532, -334, -144], "600 K": [-792, -594, -395, -197], "900 K": [-818, -620, -421, -221]}, "seebeck_coefficient_by_axis_microvolt_per_K": {"a": {"300 K": [-747, -549, -350, -146], "600 K": [-792, -593, -394, -194], "900 K": [-825, -628, -430, -231]}, "b": {"300 K": [-723, -525, -326, -121], "600 K": [-786, -588, -390, -194], "900 K": [-834, -636, -438, -243]}, "c": {"300 K": [-771, -572, -374, -179], "600 K": [-814, -615, -417, -216], "900 K": [-830, -632, -433, -232]}}, "conductivity_over_relaxation_time_1e18_per_ohm_m_s": {"300 K": [0.0035, 0.035, 0.34, 3.2], "600 K": [0.0024, 0.024, 0.24, 2.2], "900 K": [0.0017, 0.017, 0.17, 1.6]}, "conductivity_over_relaxation_time_by_axis_1e18_per_ohm_m_s": {"a": {"300 K": [0.0011, 0.011, 0.11, 0.95], "600 K": [0.00064, 0.0064, 0.063, 0.57], "900 K": [0.00043, 0.0043, 0.043, 0.4]}, "b": {"300 K": [0.0019, 0.019, 0.19, 1.5], "600 K": [0.001, 0.01, 0.099, 0.86], "900 K": [0.00069, 0.0069, 0.068, 0.63]}, "c": {"300 K": [0.0074, 0.074, 0.74, 7.0], "600 K": [0.0055, 0.055, 0.54, 5.1], "900 K": [0.004, 0.04, 0.39, 3.7]}}, "fermi_level_above_the_conduction_band_bottom_eV": {"300 K": [-0.18, -0.12, -0.06, 0.01], "600 K": [-0.4, -0.28, -0.16, -0.04], "900 K": [-0.64, -0.46, -0.29, -0.1]}, "conductivity_mass_in_electron_masses": {"300 K": [8.1, 8.1, 8.2, 8.9], "600 K": [12, 12, 12, 13], "900 K": [17, 17, 17, 18]}, "seebeck_mass_in_electron_masses": {"300 K": [7.8, 7.8, 7.8, 7.1], "600 K": [5.7, 5.7, 5.7, 5.3], "900 K": [4.5, 4.5, 4.5, 4.2]}, "highest_power_factor_over_relaxation_time_1e10_W_per_m_K2_s": {"300 K": 8.8, "600 K": 9.8, "900 K": 8.6}, "doping_at_that_power_factor_per_cm3": {"300 K": 8e+20, "600 K": 1e+21, "900 K": 1e+21}, "seebeck_coefficient_at_that_power_factor_microvolt_per_K": {"300 K": -183, "600 K": -211, "900 K": -233}, "gap_of_these_bands_eV": 5.2}, "ground_state": {"method": "r²SCAN", "program": "dft", "energy_above_hull_meV_per_atom": 0, "magnetic_order": "none"}, "notes_on_the_results": {"notes": ["The electrons are so heavy that they may hop rather than move in bands, which the calculation assumes.", "The bands have a gap of 5.20 eV, against a gap of 5.20 eV without spin–orbit coupling.", "Within 0.3 eV of their bottom, the conduction bands have minima at the zone-boundary point k = (1, 0, 0) (one valley) and at the zone-boundary point k = (1, 0, 0.5) (one valley, 0.18 eV higher). Here k is in the reciprocal axes of the conventional cell. Valleys with a barrier of under 15 meV between them count as one.", "The highest power factor is sought among the dopings of 10¹⁷ to 10²¹ per cm³ that give the coefficient the carriers' own sign, and leave the Fermi level within 0.5 eV of the gap. At 600 and 900 K it is still rising at one of those limits.", "The remaining notes are on the crystal's structure and ground state.", "Learned potentials relaxed some other structures of this formula and put them higher, and DFT didn't calculate them, so one may still be lower."]}, "run_times": {"this_property": ["r²SCAN+SOC single point with band energies, 2 runs (18 atoms, 54 k-points): 16 s (bands at 45 k-points) and 45 s (bands at 131 k-points) on 16 vCPUs (Intel Xeon).", "BoltzTraP2, band interpolation and Boltzmann transport (18 atoms, 21 bands, 148 irreducible k-points): 6 s on 4 vCPUs (AMD EPYC).", "BoltzTraP2, band interpolation and search for valleys (18 atoms, 21 bands, 148 irreducible k-points): 2 s on 4 vCPUs (AMD EPYC).", "Together these used 17 vCPU-minutes."]}}